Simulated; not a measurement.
{"formula": "C8H8ClNO6", "space_group": "P-1", "property": "spin–orbit splittings at the band edges", "method": {"name": "r²SCAN with spin–orbit coupling", "program": "dft", "known_error": "In our tests on 11 semiconductors with no atom heavier than tellurium, r²SCAN's split-off energies were typically 5% under the measured ones (in Carrier and Wei, arXiv:cond-mat/0403409), while its gaps are usually too narrow, and its spin splittings have had only one test against measurement (Sakano et al., arXiv:1205.3005)."}, "notes": ["The bands, and so the gap, were made self-consistent with spin–orbit coupling, with no atom moved.", "The crystal has an inversion, which with time reversal keeps every level twofold, so no band's spins are split.", "Coordinates of k are in the reciprocal axes of the conventional cell.", "The remaining notes are on the crystal's structure and ground state.", "In a crystal of molecules, the gap in r²SCAN+rVV10 was typically 35 to 45% narrower than by G₀W₀ in our tests."], "values": {"r²SCAN_gap_without_the_coupling_eV": 2.78, "r²SCAN_gap_with_the_coupling_eV": 2.78, "valence_top_at": "near k = (0.5, 0, −0.33)", "conduction_bottom_at": "zone-boundary point k = (0, 0.5, 0)", "valence_spin_splitting_meV": 0, "valence_spin_splitting_coefficient_α_eV_Å": 0, "conduction_spin_splitting_meV": 0, "conduction_spin_splitting_coefficient_α_eV_Å": 0}, "structure": {"cell": {"a": 4.88, "b": 8.288, "c": 12.155, "alpha": 105.24, "beta": 97.79, "gamma": 96.7}, "sites": [["C", "2i", 0.0061, 0.0096, 0.3284], ["C", "2i", 0.1125, 0.6698, 0.9374], ["C", "2i", 0.1827, 0.0796, 0.7693], ["C", "2i", 0.2088, 0.7473, 0.6596], ["C", "2i", 0.3556, 0.746, 0.0303], ["C", "2i", 0.3845, 0.9099, 0.0893], ["C", "2i", 0.3955, 0.0013, 0.8131], ["C", "2i", 0.4029, 0.8313, 0.7569], ["H", "2i", 0.0449, 0.538, 0.1766], ["H", "2i", 0.1189, 0.2347, 0.456], ["H", "2i", 0.171, 0.9565, 0.3688], ["H", "2i", 0.1678, 0.2105, 0.8087], ["H", "2i", 0.2047, 0.6174, 0.6113], ["H", "2i", 0.2289, 0.9842, 0.0654], ["H", "2i", 0.437, 0.2339, 0.2116], ["H", "2i", 0.5023, 0.6638, 0.0482], ["O", "2i", 0.0791, 0.2572, 0.0877], ["O", "2i", 0.1246, 0.509, 0.8832], ["O", "2i", 0.2482, 0.356, 0.6196], ["O", "2i", 0.3075, 0.5032, 0.39], ["O", "2i", 0.3427, 0.6725, 0.2617], ["O", "2i", 0.4255, 0.8032, 0.4638], ["N", "2i", 0.0129, 0.8284, 0.62], ["Cl", "2i", 0.4546, 0.6544, 0.3745]], "relaxed_in": "r²SCAN+rVV10", "starting_structure": "a measured one from the Crystallography Open Database"}, "ground_state": {"method": "r²SCAN+rVV10", "program": "dft", "energy_above_hull_meV_per_atom": 529, "magnetic_order": "none"}, "notes_on_the_results": {"notes": ["Without the coupling, neither edge is a threefold level that lies clear of the other bands, so no split-off energy is given.", "The remaining notes are on the crystal's structure and ground state.", "Its volume ends 7% smaller than in the measured structure from which it began. The calculation leaves out thermal and zero-point expansion."]}, "run_times": {"this_property": ["r²SCAN single point, 2 runs (48 atoms): 10 s (30 k-points) and 25 s (96 k-points) on 16 vCPUs.", "r²SCAN single point with band energies, 3 runs (48 atoms, 30 k-points): from 12 s (bands at 45 k-points) to 23 s (bands at 125 k-points) on 16 vCPUs (AMD EPYC), summing to 50 s.", "r²SCAN+SOC single point with band energies (48 atoms, 30 k-points, with a search for the band edges over many further k-points): 30 s on 16 vCPUs (AMD EPYC).", "Together these used 31 vCPU-minutes."]}}